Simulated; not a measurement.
{"formula": "AgSc5Se8", "space_group": "F-43m", "property": "lattice thermal conductivity", "of": {"temperature_K": 600}, "method": {"name": "the phonons' Boltzmann equation with three-phonon, four-phonon and isotope scattering, and wave-like tunnelling between branches, on forces from r²SCAN+rVV10", "program": "The DFT code, phono3py 4.13 and FourPhonon 1.3, with our own scripts for the force constants", "known_error": "In our test of r²SCAN near 300 K on 7 crystals with such strongly damped phonons, it was typically a factor of 1.4 from the measured value, and mostly too low."}, "notes": ["The crystal is taken as perfectly ordered, and any mixing of its elements on one kind of site, as in a solid solution, would usually lower the conductivity, and greatly if their masses differ widely.", "The conductivity is a mean over directions, for the perfect lattice as it is at 0 K, whether or not that survives to this temperature.", "The force constants were fitted to the forces in 56 randomly displaced supercells, with Born charges found by perturbation theory with r²SCAN.", "The strongest bonds set the cubic forces' share, which says little of a loosely held atom.", "The carriers' medians are weighted by the heat that each mode carries, and that of the free path needn't be the product of the other two. These medians follow whichever modes still carry the heat, so more scattering can raise them.", "Branches are counted from the lowest at each wavevector.", "The phonons' mesh has 729 wavevectors, and a listed mode's share of the heat is that of all its equivalent wavevectors together. The modes nearest Γ also stand for the longer waves that the mesh misses, so their shares, and those of the lowest frequencies, depend on the mesh. The four-phonon rates are sampled at random, so the lifetime and share of a mode that is scattered mostly that way can be far off.", "Tunnelling between branches is in the conductivity, and is left out of the shares of the heat and of the medians.", "An element's sites are numbered in the order in which the structure lists them.", "Wavevectors q are in the reciprocal axes of the conventional cell.", "The remaining notes are on the crystal's structure and ground state.", "r²SCAN+rVV10 puts Cu's and Ag's filled d levels too high, so such a compound's gap is typically 0.6 to 1.1 eV too narrow, and can close."], "caution": "Some of these results are doubtful; see the notes after them.", "structure": {"cell": {"a": 11.191}, "sites": [["Ag", "4a", 0, 0, 0], ["Sc", "4c", 0.25, 0.25, 0.25], ["Sc", "16e", 0.63, 0.63, 0.63], ["Se", "16e", 0.3827, 0.3827, 0.3827], ["Se", "16e", 0.8666, 0.8666, 0.8666]], "relaxed_in": "r²SCAN+rVV10", "starting_structure": "a calculated one from the Alexandria database"}, "values": {"conductivity_W_per_m_K": 1.2, "isotopically_pure_conductivity_W_per_m_K": 1.2, "conductivity_in_100_nm_grains_W_per_m_K": 0.93, "frequency_below_which_heat_is_carried_in_100_nm_grains_cm-1": {"50%": 38, "90%": 125}, "percent_of_heat_by_the_lowest_three_branches_in_100_nm_grains": 69, "lattice_thermal_diffusivity_mm2_per_s": 0.74, "isochoric_heat_capacity_MJ_per_m3_K": 1.63, "heat_carriers": {"median_free_path_nm": 23, "median_speed_km_per_s": 1.9, "median_lifetime_ps": 9.5, "percent_of_heat_capacity_that_carries_half_the_heat": 0.47}, "frequency_below_which_heat_is_carried_cm-1": {"50%": 28, "90%": 106}, "percent_of_heat_by_frequency_cm-1": {"0 to 20": 21, "20 to 40": 43, "40 to 60": 14, "60 to 80": 5, "80 to 100": 4, "100 to 120": 5, "120 to 140": 2, "140 to 160": 1, "160 to 180": 0, "180 to 200": 0, "over 200": 5}, "percent_of_heat_by_branch": {"1": 23, "2": 30, "3": 24, "4": 1, "5": 2, "6": 1, "7 to 42": 19}, "modes_that_carry_the_most_heat": [{"branch": 3, "at": "q = (1/9, 1/9, 1/9)", "equivalent_wavevectors": 8, "frequency_cm-1": 26, "speed_km_per_s": 4.5, "lifetime_ps": 21, "percent_of_heat": 10.1}, {"branch": 1, "at": "q = (2/9, 0, 0)", "equivalent_wavevectors": 6, "frequency_cm-1": 14, "speed_km_per_s": 2.1, "lifetime_ps": 68, "percent_of_heat": 5.0}, {"branch": 2, "at": "q = (2/9, 0, 0)", "equivalent_wavevectors": 6, "frequency_cm-1": 14, "speed_km_per_s": 2.1, "lifetime_ps": 68, "percent_of_heat": 5.0}, {"branch": 2, "at": "q = (2/9, 2/9, 0)", "equivalent_wavevectors": 12, "frequency_cm-1": 21, "speed_km_per_s": 2.2, "lifetime_ps": 34, "percent_of_heat": 4.6}, {"branch": 1, "at": "q = (1/9, 1/9, 1/9)", "equivalent_wavevectors": 8, "frequency_cm-1": 10, "speed_km_per_s": 1.8, "lifetime_ps": 59, "percent_of_heat": 4.4}, {"branch": 2, "at": "q = (1/9, 1/9, 1/9)", "equivalent_wavevectors": 8, "frequency_cm-1": 10, "speed_km_per_s": 1.8, "lifetime_ps": 59, "percent_of_heat": 4.4}, {"branch": 3, "at": "q = (1/3, 1/9, 1/9)", "equivalent_wavevectors": 24, "frequency_cm-1": 46, "speed_km_per_s": 3.6, "lifetime_ps": 6.3, "percent_of_heat": 4.1}, {"branch": 1, "at": "q = (1/3, 1/9, 1/9)", "equivalent_wavevectors": 24, "frequency_cm-1": 21, "speed_km_per_s": 2.1, "lifetime_ps": 17, "percent_of_heat": 3.7}], "heat_capacity_weighted_anharmonic_linewidth_percent_of_frequency": 4.4, "cubic_forces_at_classical_thermal_displacements_percent_of_harmonic": 30, "four_phonon_percent_of_heat_carrying_phonons_scattering": 18, "tunnelling_percent_of_conductivity": 20}, "ground_state": {"method": "r²SCAN+rVV10", "program": "dft", "energy_above_hull_meV_per_atom": 58, "magnetic_order": "none"}, "notes_on_the_results": {"notes": ["The conductivity would be 18% higher without four-phonon scattering, and unchanged in the relaxation-time approximation.", "Our own correction for the longest sound waves, which phono3py's mesh samples poorly, gives 13% of the conductivity.", "The grains' walls are taken to scatter every phonon. The conductivity in grains includes 0.23 W/(m K) of tunnelling, which was calculated again with the walls' scattering added to the modes' widths.", "Tunnelling isn't calculated again for the mean values without four-phonon scattering and with one isotope of each element, but is held at 0.24 W/(m K).", "By the fitted force constants, the lowest optical mode at Γ is 63 cm⁻¹, with 71% of its kinetic energy on Se (44% on Se2 and 27% on Se1) and 29% on Sc (29% on Sc2); and the lowest mode of the waves that double the cell, at L, is 33 cm⁻¹, moving the atoms mostly across the wavevector, with 62% of its kinetic energy on Se (35% on Se2 and 27% on Se1), 21% on Sc (20% on Sc2) and 17% on Ag. Under 40 cm⁻¹ the fit can be off by tens of cm⁻¹, and can hide a weak instability. A mode can be low because its atoms are heavy, so these shares needn't show which atom is held most loosely.", "At 600 K its phonons are strongly damped. Heat then also shifts their frequencies, which is left out, and can change the value by a third or more.", "A separate calculation of its harmonic spectrum, by frozen waves, found no imaginary mode at its own wavevectors."]}, "run_times": {"this_property": ["Drawing of randomly displaced supercells: 1 s on 4 vCPUs (Intel Xeon).", "r²SCAN+rVV10 single point, 60 runs: from 9 s (42 atoms, 4 k-points) to 53 s (70 atoms, 12 k-points) on 16 vCPUs (AMD EPYC), summing to 21 min.", "r²SCAN DFPT permittivity and Born charges with their ground state (14 atoms, 4×4×4 k-mesh, further k-points of its own for the field's response): 14 s on 16 vCPUs (AMD EPYC).", "phono3py and FourPhonon, phonon Boltzmann transport with three-phonon scattering and randomly sampled four-phonon processes, after a fit of force constants to given forces (14 atoms, 729 three-phonon q-points): 3.9 min on 16 vCPUs (AMD EPYC).", "Together these used 6.6 vCPU-hours."]}}